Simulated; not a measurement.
{"formula": "La2AgMnSe5", "space_group": "Cmcm", "property": "magnetic moments under pressure", "method": {"name": "r²SCAN, from cells of slightly less and more volume with the shape and atoms relaxed, at 0 K", "program": "dft", "known_error": "In our tests of r²SCAN on three strongly magnetic metals, the net moment's fall with pressure was within 12% of the measured one in two of them, but three times too small in YFe₂, and in 29 crystals whose d ln m/d ln V was 1 or more, another meta-GGA found no magnetic order in half, and typically differed by a factor of two in the rest."}, "notes": ["The remaining notes are on the crystal's structure and ground state.", "Without a U, r²SCAN can turn an insulating sulfide or selenide with moments into a metal, as r²SCAN did GaV₄S₈ in our tests, though most such metals had no gap in HSE06 either.", "r²SCAN can give a metal moments that are too large, or that the real one lacks, and can choose the wrong order."], "structure": {"cell": {"a": 4.192, "b": 18.726, "c": 11.147}, "sites": [["Ag", "4c", 0, 0.0023, 0.25], ["La", "8f", 0, 0.3772, 0.0303], ["Mn", "4c", 0, 0.7173, 0.25], ["Se", "4a", 0, 0, 0], ["Se", "4c", 0, 0.5843, 0.25], ["Se", "4c", 0, 0.8591, 0.25], ["Se", "8f", 0, 0.2164, 0.0982]], "relaxed_in": "r²SCAN", "starting_structure": "a calculated one from the Alexandria database"}, "values": {"log_moment_slope_with_log_volume": 0.34, "hydrostatic_bulk_modulus_GPa": 65.9}, "ground_state": {"method": "r²SCAN", "program": "dft", "energy_above_hull_meV_per_atom": 75, "magnetic_order": "ferromagnetic"}, "notes_on_the_results": {"notes": ["With 2% less and more volume (steps of 0.02 in ln V), and the shape and atoms relaxed, in the same magnetic order, the pressure changes by +1.38 and −1.26 GPa, which is a bulk modulus of 65.9 GPa. Each 1% of volume changes a by 0.35%, b by 0.25% and c by 0.40%.", "The integral of the spin density's size, which is 0.55 μB per atom, changes by −0.68% when squeezed and by +0.68% when stretched, so d ln m/d ln V is 0.34. The net moment changes by −0.006 and +0.004 μB per formula unit."]}, "run_times": {"this_property": ["r²SCAN relaxation in a fixed cell, 8 runs (18 atoms, 240 k-points, spin-polarised): from 92 s (2 steps) to 3.4 min (5 steps) on 16 vCPUs (Intel Xeon), summing to 21 min."]}}